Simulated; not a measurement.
{"formula": "Li4Ni5Co3O16", "space_group": "Cm", "property": "relaxed structure and formation energy", "method": {"name": "r²SCAN+U (U = 2.4 eV on Ni and 2.3 eV on Co)", "program": "dft", "known_error": "On oxides and halides with a U in our tests, it missed measured formation enthalpies by 0.03 eV per atom and volumes by 1% on average. Its competing phases and elements may have used any of our builds. Put on one zero, their energies agreed within 0.13 meV per atom in nine of ten, but about one magnetic run in fifty ended in another state."}, "notes": ["A learned potential took the relaxation's first steps, and DFT finished it. No distortion of lower symmetry was looked for, except any that an order of spins or orbitals brings, so the crystal may be unstable against one.", "The hull is built from a list of measured and predicted phases of these elements, in the same method. Most of those were relaxed by a learned potential and then loosely by DFT, which in a few left the potential's cell as it was.", "The energies of the metals with a U, and of O₂, F₂ and Cl₂, each have a shift that is fitted to measured formation enthalpies.", "A label such as Li1 counts that element's sites, in the structure's order.", "The formation energy is relative to bcc Li, Ni's fitted energy, Co's fitted energy and O₂'s fitted energy.", "In our tests on oxides, the gap in r²SCAN with a U missed measured ones by 0.5 eV on average, and was about as often too wide as too narrow.", "r²SCAN+U can choose the wrong magnetic order, or give one to a crystal that really has none."], "caution": "Some of these results are doubtful; see the notes after them.", "values": {"formation_energy_eV_per_atom": -1.254, "energy_above_hull_meV_per_atom": 67, "band_gap_eV": 0.84, "gap_is_direct": false, "least_direct_gap_eV": 0.93, "density_g_per_cm3": 4.94, "volume_Å3_per_atom": 9.05, "magnetic_order": "ferrimagnetic", "kind_of_order_is_decided_in_this_method": false, "net_moment_μB_per_formula_unit": 1.0, "dimensions_of_bonding": 3, "is_polar": true, "nearest_neighbours_Å": {"Li–O": 1.74, "Ni–O": 1.85, "Co–O": 1.86}, "neighbours": {"Li1 and Li2": "4 O at 1.74 to 1.85 Å [LiO₄, with angles of 92 to 126°]", "Li3 and Li4": "4 O at 1.87 to 2.04 Å [LiO₄ tetrahedron]", "Ni1 and Ni2": "6 O at 2.00 to 2.11 Å [NiO₆ octahedron, angles 73 to 96°]", "Ni3 and Ni4": "6 O at 1.85 to 1.89 Å [NiO₆ octahedron, angles 81 to 98°]", "Co1 and Co2": "6 O at 1.86 to 1.89 Å [CoO₆ octahedron, angles 82 to 98°]", "O1 and O4": "1 Li at 1.85 to 1.87 Å, 2 Co at 1.86 to 1.87 Å and 1 Ni at 2.04 to 2.11 Å", "O2": "2 Ni at 1.85 Å, 1 Co at 1.89 Å and 1 Li at 2.04 Å", "O3 and O6": "3 Ni at 1.88 to 2.07 Å and 1 Li at 1.83 to 1.88 Å", "O5": "1 Ni at 1.85 Å, 2 Co at 1.89 Å and 1 Li at 2.03 Å", "O7, O9 and O12": "1 Li at 1.75 to 1.84 Å, 2 Ni at 1.85 to 2.02 Å and 1 Co at 1.86 to 1.89 Å", "O8": "1 Li at 1.74 Å, 1 Ni at 1.85 Å and 2 Co at 1.88 Å", "O10": "1 Co at 1.86 Å, 2 Ni at 1.87 and 2.09 Å and 1 Li at 1.88 Å", "O11": "1 Co at 1.86 Å, 2 Ni at 1.87 and 2.10 Å and 1 Li at 1.87 Å"}, "shortest_distances_of_other_pairs_Å": {"Li–Co": 2.59, "Li–Ni": 2.61, "Ni–Ni": 2.76, "Ni–Co": 2.77, "Co–Co": 2.77, "Li–Li": 3.37}, "lowest_mixture_of_other_formulas": [{"formula": "LiNiCoO4", "space_group": "Imma", "share_of_atoms": 0.75, "formation_energy_eV_per_atom": -1.349, "structure_is_from": "the Materials Project"}, {"formula": "LiNi2O4", "space_group": "P4_332", "share_of_atoms": 0.25, "formation_energy_eV_per_atom": -1.234, "structure_is_from": "the Materials Project"}], "energy_above_that_mixture_meV_per_atom": 67}, "structure": {"cell": {"a": 9.681, "b": 5.592, "c": 9.359, "beta": 90.15}, "sites": [["Li", "2a", 0, 0, 0], ["Li", "2a", 0.0014, 0, 0.4997], ["Li", "2a", 0.3343, 0, 0.8953], ["Li", "2a", 0.668, 0, 0.3951], ["Ni", "2a", 0.334, 0, 0.4913], ["Ni", "2a", 0.6672, 0, 0.9922], ["Ni", "2a", 0.8312, 0, 0.7172], ["Ni", "4b", 0.4155, 0.2469, 0.2171], ["Co", "2a", 0.168, 0, 0.2159], ["Co", "4b", 0.0837, 0.2526, 0.7163], ["O", "2a", 0.1592, 0, 0.6115], ["O", "2a", 0.3357, 0, 0.1135], ["O", "2a", 0.4831, 0, 0.3335], ["O", "2a", 0.5167, 0, 0.8285], ["O", "2a", 0.6689, 0, 0.6117], ["O", "2a", 0.8417, 0, 0.1072], ["O", "2a", 0.9973, 0, 0.3128], ["O", "2a", 0.9974, 0, 0.8142], ["O", "4b", 0.0803, 0.2367, 0.1094], ["O", "4b", 0.2405, 0.275, 0.8314], ["O", "4b", 0.2574, 0.224, 0.3299], ["O", "4b", 0.4225, 0.2623, 0.609]], "relaxed_in": "r²SCAN+U (U = 2.4 eV on Ni and 2.3 eV on Co)", "before_relaxation": {"source": "a calculated one from the Materials Project", "space_group": "Cm", "cell": {"a": 9.773, "b": 5.65, "c": 9.386, "beta": 90.02}, "sites": [["Li", "2a", 0, 0, 0], ["Li", "2a", 0.0021, 0, 0.4997], ["Li", "2a", 0.3333, 0, 0.8964], ["Li", "2a", 0.6683, 0, 0.395], ["Ni", "2a", 0.3343, 0, 0.4925], ["Ni", "2a", 0.6673, 0, 0.9929], ["Ni", "2a", 0.8315, 0, 0.7169], ["Ni", "4b", 0.4159, 0.2469, 0.2172], ["Co", "2a", 0.1687, 0, 0.2159], ["Co", "4b", 0.0841, 0.2531, 0.7161], ["O", "2a", 0.1592, 0, 0.6114], ["O", "2a", 0.3363, 0, 0.1146], ["O", "2a", 0.4822, 0, 0.3344], ["O", "2a", 0.5177, 0, 0.8284], ["O", "2a", 0.6693, 0, 0.6126], ["O", "2a", 0.8417, 0, 0.1077], ["O", "2a", 0.9979, 0, 0.3111], ["O", "2a", 0.9978, 0, 0.8124], ["O", "4b", 0.0808, 0.2357, 0.109], ["O", "4b", 0.2397, 0.2769, 0.8315], ["O", "4b", 0.2581, 0.2218, 0.3304], ["O", "4b", 0.4232, 0.2625, 0.6085]]}}, "notes_on_the_results": {"notes": ["Through its 4 O, each Li shares edges with 0 to 2 Ni and 0 to 2 Co, and corners with 4 to 8 Ni and 1 to 5 Co. Through its 6 O, each Ni shares edges with 0 to 1 Li, 1 to 3 Ni and 1 to 4 Co, and corners with 4 to 6 Li, 2 to 4 Ni (Ni–O–Ni 127 to 128°) and 0 to 4 Co. Through its 6 O, Co1 shares edges with 1 Li and 5 Ni, and corners with 4 Li and 2 Ni. Through its 6 O, Co2 shares edges with 1 Li, 3 Ni and 2 Co, and corners with 4 Li and 2 Ni.", "No other structure of this formula was found to lie lower.", "The magnetic order is undecided, since the lowest states are too close to rank with confidence.", "Occupations of the d shells' natural orbitals, out of 1 for each spin, with U = 2.3 eV on Co and 2.4 eV on Ni: Ni1, majority 0.99 × 3, 0.98 × 2 and minority 0.99 × 3, 0.16 × 2; Ni2, majority 0.99 × 3, 0.97 × 2 and minority 0.99 × 3, 0.16 × 2; Ni3, majority 1.00 × 2, 0.99, 0.60, 0.53 and minority 1.00, 0.99 × 2, 0.51, 0.49; Ni4, majority 1.00 × 2, 0.99, 0.60, 0.53 and minority 1.00, 0.99 × 2, 0.52, 0.48. Other sites are left out.", "The electrons with a U may settle in several states, and this is the lowest that a search found in this cell.", "The band gap is indirect, from a point near k = (0, 0.29, 0) to the zone-boundary point k = (1, 0, 0). Both edges of the gap belong to the majority spin. The least direct gap within one spin lies at the zone-boundary point k = (1, 0, 0). Here k is in the reciprocal axes of the conventional cell."]}, "run_times": {"relaxation_and_ground_state": ["The learned potential PET-OMat, first guess at the structure, which DFT may not use (28 atoms): 11 s on 4 vCPUs (Intel Xeon).", "r²SCAN+U single point, 57 runs: from 17 s (28 atoms, 24 k-points, spin-polarised, light settings) to 18 min (56 atoms, 36 k-points, spin-polarised, light settings) on 4 vCPUs, summing to 2.3 h.", "r²SCAN+U single point, 7 runs (spin-polarised): from 10 s (28 atoms, 48 k-points, light settings) to 1.7 min (28 atoms, 60 k-points, light settings) on 16 vCPUs, summing to 5.0 min.", "r²SCAN+U single point (28 atoms, 192 k-points, spin-polarised): 5 s on one H100 GPU.", "r²SCAN+U search for the lowest filling of the orbitals, 3 runs (28 atoms, spin-polarised, light settings): from 70 s (16 k-points) to 13 min (15 k-points) on 4 vCPUs (Intel Xeon), summing to 21 min.", "r²SCAN+U relaxation, 4 runs (28 atoms): from 68 s (180 k-points, 2 steps) to 3.2 min (81 k-points, 8 steps) on 4 vCPUs, summing to 9.7 min.", "r²SCAN+U relaxation, 3 runs (spin-polarised): from 33 s (56 atoms, 24 k-points, 7 steps) to 3.7 min (28 atoms, 128 k-points, 9 steps) on 16 vCPUs, summing to 6.4 min.", "r²SCAN+U single point (28 atoms, 36 k-points, spin-polarised): 5.9 min on 4 vCPUs (Intel Xeon 6975P-C).", "r²SCAN+U single point with band energies, 2 runs (28 atoms, 180 k-points, spin-polarised): 62 s (bands at 64 k-points) and 87 s (bands at 146 k-points) on 16 vCPUs (AMD EPYC).", "Together these used 15 vCPU-hours and 5 s of an H100."]}}